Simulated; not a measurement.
{"what": "the F 1s, Ti 2p, Hf 4f and N 1s XPS lines at a defect", "defect": "F in place of N", "place": "in the electrode's outer plane at interface 1", "stack": "amorphous HfO₂ between TiN(001) electrodes with 5.2 more O per nm²", "series": ["XPS lines: The electrode's outermost N site at interface 1, in a stack of amorphous HfO₂ between TiN(001) electrodes with 5.2 more O per nm², by what takes it"], "model": "The clean cell has 301 atoms and an area of 116 Å², with sides of 10.8 and 10.8 Å. It repeats the electrode and the oxide with no vacuum, so it's a shorted capacitor with two interfaces, whose outer planes of metal are 20.0 Å apart. The electrode is 5 atomic planes of rock-salt TiN(001). It has r²SCAN's lattice. The oxide has 6 O atoms beyond its formula for each interface. So thin a glass lies partly in layers along the electrodes. In r²SCAN this glass's bands lie about 0.3 eV higher in its middle than near its faces, which a charged defect feels. The learned potential PET-MAD melted the oxide and cooled it over 19 ps to its bulk's density, with springs that kept the electrode whole and the layers from mixing. r²SCAN took the lowest of 3 such stacks, tried 14 local disturbances on it (none of the last round lowered it by over 0.06 eV), and relaxed its atoms and period. It is one model, and a real interface has many structures. A barrier comes from a straight line through the oxide's inner potentials, extended towards the metal, though in a glass they can bend. ", "method": "XPS binding energies by ΔSCF in VASP 6.6.1, with plane waves to 420 eV and PAW potentials, in the meta-GGA r²SCAN, the meta-GGA LAK and the GGA PBEsol, each self-consistent. A binding energy is the total energy with one core electron taken from one atom, less the ground state's, with the atoms held. The valence electrons relax about the hole. The hole is spherical and has no spin, and the other core electrons are frozen, so there are no multiplets, spin–orbit splittings, satellites or widths. The structures were relaxed beforehand in our DFT code's r²SCAN. The runs have the one k-point (¼, ¼, 0), 0.2 eV of Gaussian smearing and no spin. The electron goes to the Fermi level, so the cell stays neutral. The hole's periodic images are removed by this study's own model of a Gaussian charge between grounded plates, with the oxide's calculated optical permittivity. The metal's electrons screen the hole, partly on its own atom, whose gain is counted in the bands within about 1 eV of the Fermi level. Holes are made only in the metal and within about 5.5 Å of it, since in so small a cell a further one and its images can pull the oxide's conduction band down to the Fermi level. The defect has the lowest form that a search found near its site, from starts that were built by rule or proposed by learned potentials. It's named as it was built, and its bonds show what it became. Only a few of the added and near atoms have a hole. Most near ones were picked for a bond to an added atom or for the largest change of their potential in our DFT code, so they aren't typical. The Fermi level sets its charge. Its own images are removed by that model too, with the static permittivity and a charge that is fitted to the far atoms' levels. The PAW files are F, Hf_sv_GW, N, O and Ti_sv. Where mixing didn't settle, a run went on by direct minimisation, and any error from FEXCP is that first try's.", "known_errors": "Against measurements, this study's HSE06 values (r²SCAN's at metals) were off on average by 0.32 eV (28.4%) in 55 shifts of atoms at interfaces or defects (with the right sign in 50 of the 51 of 0.3 eV or more), 0.33 eV (12.1%) in 16 shifts between layers (with the right sign in 16 of the 16 of 0.3 eV or more) and 0.42 eV (42% of a typical shift of 1 eV) in 38 lines counted from another element's or from a metal's Fermi level. Our marks are 25% with nine right signs in ten for each of the first two groups, and 0.5 eV for the third. By those, the first misses. Without GeO₂'s values, whose miss led us to change Ge's PAW file, the first group was 0.29 eV (26.6%) off, and the first misses. 49 more measured values have no calculated one. A measured peak's assignment to a bonding is itself often inferred, and some were measured on another shell, as Ga's and Ge's 3d. As a test of the frozen core, HSE06's shifts between gas molecules were set against all-electron ΔSCF in PySCF: F 1s was, on average over 9 shifts, 0.05 eV (3%) off, mostly too large; Ti 2p was, in one shift, 0.29 eV (7%) too large; Hf 4f was, on average over 3 shifts, 0.29 eV (21%) too large; N 1s was, on average over 5 shifts, 0.07 eV (2%) off. The oxide's binding energies include this model's interface dipole, and are probably too high: against 18 measurements, such stacks' barriers for electrons in our DFT code's HSE06 were 0.8 eV off on average (25%) with oxidised interfaces and 1.3 eV (42%) with stoichiometric ones, mostly too low. In r²SCAN, in two stacks on Ru, a 4 × 4 mesh of k-points lowered the metal's line by 0.12 to 0.13 eV, which can be most of a metal atom's shift, and six of the oxide's by up to 0.06 eV (6% of a shift of 1 eV). In four stacks, twice the area moved eight of the oxide's lines by −0.07 to +0.12 eV. It raised most those whose hole draws part of an electron into the oxide, as happens where the barrier is low. ", "notes": ["With the defect, Ti126 lies 2.8 Å from its own site in the clean stack; 16 bonds beyond the defect's own atoms have formed or broken, so the changes include a rearrangement of the stack.", "In r²SCAN this glass's bands lie about 0.3 eV higher in its middle than near its faces, which a charged defect feels. ", "A hole within 3.5 Å of the metal can take much of an electron from it. Its value is then that of this well-screened state, which lies up to about 1 eV under the poorly screened one, may hold only part of the line's intensity, and doesn't count in a mean line. That is so in r²SCAN, LAK and PBEsol for Ti126 with the defect, and in r²SCAN and LAK for Hf262 with the defect."], "conventions": "A shift is positive where the binding energy is higher, and counts from a layer's mean line in the clean stack: Ti 2p and N 1s from that of the electrode and Hf 4f from that of the amorphous HfO₂. A mean line is that of the layer's regular inner atoms, with their mean initial state and the mean screening of up to three of them. In the oxide they are those 3 to 5.5 Å from the metal, which screens them more than it would a thick film, and so unevenly that this zero is uncertain by a few tenths of an eV. A shift's initial-state part is that of the core's Kohn–Sham level in the ground state, and its final-state part is the rest, which comes from how the hole is screened. Each binding energy is calculated as a difference from the same line in a gas, and put on an absolute scale by the measured F 1s at 694.23 eV in HF (as given in Huang, J. Chem. Theory Comput., 20, 7990, 2024), Ti 2p₃/₂ at 465.4 eV in TiCl₄ (as given in Kahk, Faraday Discuss., 236, 364, 2022) and N 1s at 405.56 eV in NH₃ (as given in Huang, J. Chem. Theory Comput., 20, 7990, 2024). A shift uses no measured value. Bader charges are our DFT code's, in r²SCAN, without the hole. Atoms keep their numbers in the clean stack. A depth counts from the plane that divides two layers, which an interface's own atoms can lie on either side of. Added atoms follow the last. A change is an atom's binding energy with the defect, less its own in the clean stack. Places in Å count from the defect's centre, with z across the layers.", "mean_lines_of_the_clean_stack": [{"line": "Ti 2p", "layer": "electrode", "inner_atoms": 13, "of_which_a_hole_counts_in_the_mean": 1, "shift_eV": "the zero", "Ti 2p₃/₂ binding energy from the Fermi level, eV": {"r²SCAN": 455.06, "LAK": 454.93, "PBEsol": 455.51}, "standard_deviation_of_their_initial_state_shifts_in_PBEsol_eV": 0.03}, {"line": "N 1s", "layer": "electrode", "inner_atoms": 13, "of_which_a_hole_counts_in_the_mean": 1, "shift_eV": "the zero", "N 1s binding energy from the Fermi level, eV": {"r²SCAN": 397.29, "LAK": 397.24, "PBEsol": 397.5}, "standard_deviation_of_their_initial_state_shifts_in_PBEsol_eV": 0.02}, {"line": "Hf 4f", "layer": "amorphous HfO₂", "inner_atoms": 15, "of_which_a_hole_counts_in_the_mean": 3, "shift_eV": "the zero", "Hf 4f binding energy from the Fermi level, less that of gaseous HfF₄ from the vacuum, eV": {"r²SCAN": -8.79, "LAK": -8.65, "PBEsol": -8.79}, "standard_deviation_of_their_initial_state_shifts_in_PBEsol_eV": 0.24, "part of the line that is screening by the other layers, in the continuum model, eV": -0.33}], "the_same_atoms_in_the_clean_stack": [{"atom": "Ti126", "place": "in the electrode's outer plane at interface 1", "bonds_angstrom": {"O265": 1.808, "N106": 2.102, "N122": 2.129, "N115": 2.132, "N114": 2.19, "N92": 2.398}, "bader_charge": 2.06, "Ti 2p shift, eV": {"r²SCAN": 1.01, "LAK": 1.06, "PBEsol": 0.86}, "parts_of_PBEsol's_shift_eV": {"initial_state": 0.57, "final_state": 0.29}, "Ti 2p₃/₂ binding energy from the Fermi level, eV": {"r²SCAN": 456.07, "LAK": 455.99, "PBEsol": 456.36}}, {"atom": "Hf262", "place": "2.7 Å into the amorphous HfO₂ from the electrode's outer plane at interface 1", "bonds_angstrom": {"O282": 2.065, "O293": 2.089, "O295": 2.106, "O188": 2.116, "O233": 2.21, "O265": 2.266, "O252": 2.457, "N114": 2.821}, "bader_charge": 2.72, "Hf 4f shift, eV": {"r²SCAN": 0.28, "LAK": 0.31, "PBEsol": 0.25}, "parts_of_PBEsol's_shift_eV": {"initial_state": 0.43, "final_state": -0.18}, "Hf 4f binding energy from the Fermi level, less that of gaseous HfF₄ from the vacuum, eV": {"r²SCAN": -8.5, "LAK": -8.33, "PBEsol": -8.54}, "its_gain_of_electrons_with_the_hole_in_r²SCAN": 0.15}, {"atom": "N85", "place": "2.2 Å into the electrode from the electrode's outer plane at interface 1", "bonds_angstrom": {"Ti119": 2.082, "Ti67": 2.107, "Ti88": 2.135, "Ti97": 2.141, "Ti96": 2.16, "Ti104": 2.165}, "bader_charge": -1.82, "N 1s shift, eV": {"r²SCAN": -0.2, "LAK": -0.21, "PBEsol": -0.18}, "parts_of_PBEsol's_shift_eV": {"initial_state": -0.16, "final_state": -0.02}, "N 1s binding energy from the Fermi level, eV": {"r²SCAN": 397.09, "LAK": 397.03, "PBEsol": 397.32}}], "with_the_defect": [{"place": "in the electrode's outer plane at interface 1", "new_bonds_angstrom": {"Ti96–N106": 1.99, "Ti96–N115": 2.08, "Ti96–N122": 2.15, "Ti96–O265": 1.99, "Ti96–F302": 2.23, "Ti118–F302": 2.31, "Ti119–F302": 2.26, "Ti125–F302": 2.24, "Ti126–O223": 1.98, "Ti126–O236": 1.87, "Ti126–O275": 1.95, "Ti126–O294": 2.17}, "broken_bonds_angstrom": {"N62–Ti96": 4.79, "N84–Ti96": 4.86, "N85–Ti96": 3.74, "N91–Ti96": 3.7, "N92–Ti126": 4.74, "N115–Ti126": 3.64, "N122–Ti126": 3.84, "Hf199–O236": 2.91}, "atoms_with_a_hole": [{"atom": "F302", "which": "added", "place": "in the electrode's outer plane at interface 1", "bonds_angstrom": {"Ti96": 2.234, "Ti125": 2.238, "Ti119": 2.258, "Ti118": 2.314}, "bader_charge": -0.84, "F 1s binding energy from the Fermi level, eV": {"r²SCAN": 685.47, "LAK": 685.69, "PBEsol": 685.26}}, {"atom": "Ti126", "which": "4.7 Å from the defect's centre", "place": "2.2 Å into the amorphous HfO₂ from the electrode's outer plane at interface 1", "bonds_angstrom": {"O236": 1.865, "O265": 1.882, "O275": 1.954, "O223": 1.981, "O294": 2.17, "N106": 2.244}, "bader_charge": 2.25, "Ti 2p shift, eV": {"r²SCAN": 1.48, "LAK": 1.48, "PBEsol": 1.32}, "parts_of_PBEsol's_shift_eV": {"initial_state": 1.31, "final_state": 0.01}, "Ti 2p₃/₂ binding energy from the Fermi level, eV": {"r²SCAN": 456.54, "LAK": 456.41, "PBEsol": 456.83}, "its_gain_of_electrons_with_the_hole_in_r²SCAN": 1.15, "change_eV": {"r²SCAN": 0.47, "LAK": 0.42, "PBEsol": 0.46}, "parts_of_PBEsol's_change_eV": {"initial_state": 0.74, "final_state": -0.28}}, {"atom": "Hf262", "which": "3.0 Å from the defect's centre", "place": "2.8 Å into the amorphous HfO₂ from the electrode's outer plane at interface 1", "bonds_angstrom": {"O282": 2.027, "O188": 2.043, "O295": 2.106, "O233": 2.168, "O293": 2.186, "O252": 2.221, "O265": 2.819}, "bader_charge": 2.73, "Hf 4f shift, eV": {"r²SCAN": 0.3, "LAK": 0.31, "PBEsol": 0.26}, "parts_of_PBEsol's_shift_eV": {"initial_state": 0.53, "final_state": -0.27}, "Hf 4f binding energy from the Fermi level, less that of gaseous HfF₄ from the vacuum, eV": {"r²SCAN": -8.49, "LAK": -8.34, "PBEsol": -8.53}, "its_gain_of_electrons_with_the_hole_in_r²SCAN": 0.4, "change_eV": {"r²SCAN": 0.02, "LAK": 0.0, "PBEsol": 0.01}, "parts_of_PBEsol's_change_eV": {"initial_state": 0.1, "final_state": -0.09}}, {"atom": "N85", "which": "3.0 Å from the defect's centre", "place": "2.2 Å into the electrode from the electrode's outer plane at interface 1", "bonds_angstrom": {"Ti119": 2.009, "Ti67": 2.083, "Ti97": 2.085, "Ti88": 2.086, "Ti104": 2.125}, "bader_charge": -1.69, "N 1s shift, eV": {"r²SCAN": -0.65, "LAK": -0.66, "PBEsol": -0.62}, "parts_of_PBEsol's_shift_eV": {"initial_state": -0.58, "final_state": -0.04}, "N 1s binding energy from the Fermi level, eV": {"r²SCAN": 396.64, "LAK": 396.57, "PBEsol": 396.87}, "change_eV": {"r²SCAN": -0.45, "LAK": -0.46, "PBEsol": -0.44}, "parts_of_PBEsol's_change_eV": {"initial_state": -0.42, "final_state": -0.02}}], "near_atoms_angstrom": {"F302": [0.0, 0.0, 0.0], "Ti96": [-2.2, -0.37, 0.07], "Ti125": [0.41, -2.19, 0.2], "Ti119": [-0.45, 2.21, 0.01], "Ti118": [2.25, 0.52, 0.13], "O295": [-0.46, 1.62, 1.85], "O188": [0.04, -1.74, 2.07], "N91": [0.41, -2.1, -1.9], "N113": [2.45, -1.58, 0.1], "N84": [2.14, 0.49, -1.94], "N92": [-2.16, -0.38, -1.96], "N122": [-1.68, -2.45, 0.03], "Hf262": [0.38, 0.06, 2.97], "N85": [-0.44, 2.2, -1.99], "N108": [1.65, 2.52, 0.04], "N115": [-2.49, 1.69, -0.02], "O265": [-2.21, -0.57, 2.06], "Ti126": [-4.06, -0.56, 2.38]}, "PBEsol's initial-state changes of the near atoms' lines, with no hole, eV": {"Ti96 2p": 0.39, "Ti125 2p": 0.01, "Ti119 2p": -0.04, "Ti118 2p": -0.18, "O295 1s": 0.05, "O188 1s": -0.03, "N91 1s": -0.32, "N113 1s": 0.1, "N84 1s": -0.38, "N92 1s": -0.29, "N122 1s": 0.1, "Hf262 4f": 0.1, "N85 1s": -0.42, "N108 1s": 0.01, "N115 1s": 0.09, "O265 1s": 0.25}}], "agreement_of_the_functionals_on_the_changes": {"margin": 0.1, "all methods": {"on_each_atom's_sign": {"agree": 2, "disagree": 0, "too_close_to_tell": 1}, "on_each_pair's_order": {"agree": 3, "disagree": 0}}, "LAK against r²SCAN": {"on_each_atom's_sign": {"agree": 2, "disagree": 0, "too_close_to_tell": 1}, "on_each_pair's_order": {"agree": 3, "disagree": 0}, "mean_difference": -0.0267, "mean_absolute_difference_as_percent_of_the_mean_size": 8.5, "mean_absolute_difference_in_changes_between_atoms_as_percent_of_their_mean_size": 4.3}, "PBEsol against r²SCAN": {"on_each_atom's_sign": {"agree": 2, "disagree": 0, "too_close_to_tell": 1}, "on_each_pair's_order": {"agree": 3, "disagree": 0}, "mean_difference": -0.00333, "mean_absolute_difference_as_percent_of_the_mean_size": 3.2, "mean_absolute_difference_in_changes_between_atoms_as_percent_of_their_mean_size": 2.2}}, "median minutes for one hole on 32 CPUs, with each functional starting from the last one's orbitals": {"PBEsol": 15.4, "r²SCAN": 12.4, "LAK": 13.0}, "run_times": ["single points of the ground state in VASP, in PBEsol, then r²SCAN, then LAK, 2 runs (301 atoms): 3,814 to 4,866 s each on 32 vCPUs (AMD EPYC).", "single points with a core hole in VASP, in PBEsol, then r²SCAN, then LAK, 12 runs (301 atoms): 1,119 to 8,732 s each on 32 vCPUs (AMD EPYC, Intel Xeon)."]}